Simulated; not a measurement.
{"formula": "Sr2Au4AlSn3", "space_group": "P-4m2", "property": "Mössbauer parameters", "of": {"nucleus": "119Sn"}, "method": {"name": "r²SCAN", "program": "dft", "known_error": "In our tests its isomer shifts missed 27 measured ones by 0.12 mm/s on average, and its splittings were typically a quarter off, and too large for tin(II)."}, "notes": ["The parameters are for atoms at rest. Velocities are for the γ ray of 23.87 keV. The splitting has the sign of eQVzz, for the excited level's tabulated quadrupole moment Q of −132 mb (Stone, IAEA, INDC(NDS)-0833, 2021). A site's number counts its element's sites in the structure's order.", "The isomer shift is against CaSnO₃ or SnO₂, from the density at the nucleus by a straight line that is fitted to the measured shifts of 27 sites. How well it ranks similar crystals hasn't been tested.", "Spin–orbit coupling is left out, which can move the gradients at and beside Au and Sn. In our tests it moved some heavy elements' by next to nothing, and Bi's in Bi₂Se₃ by over half."], "structure": {"cell": {"a": 4.605, "c": 11.305}, "sites": [["Sr", "2g", 0, 0.5, 0.2454], ["Au", "1a", 0, 0, 0], ["Au", "1b", 0.5, 0.5, 0], ["Au", "2g", 0, 0.5, 0.6254], ["Al", "1c", 0.5, 0.5, 0.5], ["Sn", "1d", 0, 0, 0.5], ["Sn", "2g", 0, 0.5, 0.8651]], "relaxed_in": "r²SCAN", "starting_structure": "a calculated one from the Alexandria database"}, "values": {"sites": {"Sn1": {"isomer_shift_mm_per_s": 1.76, "quadrupole_splitting_mm_per_s": 0.57, "Vzz_1e21_V_per_m2": -6.83, "asymmetry": 0, "Vzz_axis": "along c"}, "Sn2": {"isomer_shift_mm_per_s": 1.87, "quadrupole_splitting_mm_per_s": -0.21, "Vzz_1e21_V_per_m2": 2.47, "asymmetry": 0.45, "Vzz_axis": "along c (towards a neighbouring Au)"}}, "mean_isomer_shift_mm_per_s": 1.83}, "ground_state": {"method": "r²SCAN", "program": "dft", "energy_above_hull_meV_per_atom": 23, "magnetic_order": "none"}, "notes_on_the_results": {"notes": ["At Sn2, a coarser mesh of k-points changes the quadrupole splitting by 0.03 mm/s.", "By Löwdin's projections, Sn1's valence shell holds 1.40 s and 2.90 p electrons, of which the p orbital along the axis of Vzz holds 1.06 electrons, and the two across it 0.92 each on average; Sn2's valence shell holds 1.46 s and 3.06 p electrons, of which the p orbital along the axis of Vzz holds 0.98 electrons, and the two across it 1.04 each on average. These counts move charge from anions to cations, so they compare only between sites with like neighbours, and to about 0.03 electron. In our tests an imbalance of under 0.2 electron followed the gradient poorly. In a few test crystals an s electron was worth about +3.6 mm/s of shift, and a p electron −0.4."]}, "run_times": {"this_property": ["r²SCAN single point with electric field gradients (10 atoms, 1,620 k-points): 29 s on 16 vCPUs (AMD EPYC).", "r²SCAN single point with electric field gradients (10 atoms, 768 k-points): 51 s on 4 vCPUs (AMD EPYC).", "r²SCAN single point (10 atoms, 384 k-points): 41 s on 4 vCPUs (AMD EPYC).", "Together these used 14 vCPU-minutes."]}}